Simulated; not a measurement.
{"formula": "YCrS3", "space_group": "Pnma", "property": "orbital make-up of the electronic states", "method": {"name": "r²SCAN, with Löwdin's projections of the states", "program": "our DFT code", "known_error": "In our tests on 61 crystals, our DFT code and VASP agreed within 0.05 eV on a centre and 1 point on a share nine times in ten, but another choice of orbitals often changes a share by 10 to 60% of itself, and typically moves a centre by 0.1 eV, or by 0.3 for an early metal's d and 0.7 for a metal's p."}, "notes": ["Our DFT code projects the states on free atoms' orbitals, made orthogonal by Löwdin's method, and our own script averages over energy, so counts and shares are approximate.", "A shell's centre is the mean energy of the middle 80% of its filled states, over all its element's atoms, and its marks are the means around their 10% and 90% points. Its count includes its share of the bonds, so a formally empty shell has one too.", "Energies are from the valence-band top, and states are counted down to −17 eV. A shell may have gaps between its marks, so its centre is a mean and needn't be a level. Weight in a distant band can pull a mark far out, and the centre too.", "The shares of the highest filled and the lowest empty state are means over any states that are degenerate with them. Those within 0.3 eV can differ, since a flatter band nearby can outweigh that state.", "The rest of the states lies in shells that aren't named, such as most elements' outer s, or in no orbital, as between the atoms. Most metals' empty p shells aren't projected on, so their neighbours' counts and shares take in part of that weight.", "The d shell of Y is wide enough to take in part of the neighbours' states, so its weight in the filled states can be too high.", "The remaining notes are on the crystal's structure and ground state.", "r²SCAN can choose the wrong magnetic order, or give one to a crystal that really has none."], "caution": "The crystal's structure or ground state is in some doubt; see the notes after the results.", "values": {"filled_shells": {"Y 4d": {"electrons_per_atom": 1.8, "centre_eV": null, "lower_mark_eV": null, "upper_mark_eV": -1.1}, "Cr 3d": {"electrons_per_atom": 4.7, "centre_eV": -2.27, "lower_mark_eV": -5.0, "upper_mark_eV": -0.6}, "S 3p": {"electrons_per_atom": 4.7, "centre_eV": -2.64, "lower_mark_eV": -4.6, "upper_mark_eV": -0.8}}, "shares_within_0.3_eV_of_the_valence_band_top_percent": {"S 3p": 71, "Cr 3d": 23, "Y 4d": 3, "the rest": 2}, "shares_within_0.3_eV_of_the_conduction_band_bottom_percent": {"Cr 3d": 63, "S 3p": 22, "Y 4d": 4, "the rest": 10}, "shares_of_the_highest_filled_state_percent": {"S 3p": 93, "Cr 3d": 3, "Y 4d": 2, "the rest": 2}, "shares_of_the_lowest_empty_state_percent": {"Cr 3d": 67, "S 3p": 16, "Y 4d": 10, "the rest": 8}, "other_spins_edge_below_the_valence_band_top_eV": 0.02, "other_spins_edge_above_the_conduction_band_bottom_eV": 0.86, "top_and_bottom_have_opposite_spins": false}, "structure": {"cell": {"a": 6.785, "b": 9.063, "c": 6.201}, "sites": [["Y", "4c", 0.1023, 0.25, 0.4594], ["Cr", "4a", 0, 0, 0], ["S", "4c", 0.4679, 0.25, 0.6268], ["S", "8d", 0.1876, 0.5582, 0.6778]], "relaxed_in": "r²SCAN", "starting_structure": "a calculated one from the Alexandria database"}, "ground_state": {"method": "r²SCAN", "program": "our DFT code", "energy_above_hull_meV_per_atom": 19, "magnetic_order": "ferromagnetic", "kind_of_order_is_decided_in_this_method": false}, "notes_on_the_results": {"notes": ["Part of Y 4d lies far down, among the s bands, which pull its lower mark down to −12.3 eV, and can pull its centre too, which comes out at −3.99 eV, so neither is given as a value.", "The remaining notes are on the crystal's structure and ground state.", "The magnetic order is undecided, since the lowest states are too close to rank with confidence.", "The gap depends on the order: in r²SCAN and on the same k-points, another state, with opposed spins and no net moment, has a gap that is 0.23 eV wider.", "Without a U, the gap in r²SCAN of a compound with moments on an open d shell can be several times too narrow."]}, "run_times": {"this_property": ["Our DFT code, r²SCAN single point with density of states (20 atoms, 100 k-points, 432-point k-mesh for the density of states, spin-polarised): 72 s on 16 vCPUs (AMD EPYC)."]}}